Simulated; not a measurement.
{"formula": "Cu3NbSe2S2", "space_group": "Cmm2", "property": "point defect", "of": {"defect": "S on Se's site"}, "method": {"name": "HSE06 supercell at one k-point, with the atoms held where r²SCAN left them after a search in PBEsol, and corrected for its size", "program": "VASP 6.6.1, with our DFT code for the band gap and the permittivities, and pydefect 0.10.1 for the correction"}, "notes": ["Charges from +2 to −2 were calculated, in a supercell of 48 atoms whose images lie 9.8 Å apart. There, at one mean-value k-point, away from Γ, VASP relaxed 15 defect structures with PBEsol, and then, with r²SCAN, the best at each charge that the defect held. A relaxation stops, often at its first step in the second functional, once it is predicted to gain under 4 meV more in the first or 8 meV in the second, and that gain is counted. One that runs out of steps may have up to 50 meV left. The size correction (after Kumagai and Oba) uses a static permittivity of 6.8 to 6.9 by axis.", "VASP then ran HSE06 on one of the defect's structures and on the perfect cell, with the atoms held. Those are the states that were stable in r²SCAN or might become so, and the hybrid hasn't tested any other charge. The valence-band top is the perfect cell's highest level, moved by r²SCAN's step from its k-point to the true top, and the gap of 2.3 eV is HSE06's by our DFT code.", "An electron that might trap itself beside it wasn't sought. Only the nearest neighbours are listed, so longer bonds may be left out.", "The remaining notes are on the crystal's structure and ground state.", "r²SCAN puts Cu's and Ag's filled d levels too high, so such a compound's gap is typically 0.6 to 1.1 eV too narrow, and can close."], "values": {"host_band_gap_eV": 2.32, "stable_charges": [0], "transition_levels": []}, "structure": {"cell": {"a": 7.763, "b": 8.004, "c": 5.568}, "sites": [["Cu", "2a", 0, 0, 0], ["Cu", "4c", 0.25, 0.25, 0.4815], ["Nb", "2a", 0, 0, 0.4952], ["Se", "4d", 0.2585, 0, 0.7445], ["S", "4e", 0, 0.2344, 0.2519]], "relaxed_in": "r²SCAN", "starting_structure": "a calculated one from the Materials Project"}, "ground_state": {"method": "r²SCAN", "program": "our DFT code", "energy_above_hull_meV_per_atom": 0, "magnetic_order": "none"}, "notes_on_the_results": {"notes": ["The defect is neutral at every Fermi level, with no level found in the gap. No positive state was found to be stable in the gap. No negative state was found to be stable in the gap.", "Counting from the valence-band top, the study from r²SCAN's energies, in the same gap, has no level in the gap.", "At a charge of 0, it has 1 Nb at 2.32 Å and 3 Cu at 2.37 Å, where Se had 1 Nb at 2.44 Å and 3 Cu at 2.47 Å."], "on_the_method": {"known_error": "This sort of defect wasn't checked systematically, but donors' levels deeper than 0.1 eV were 0.3 eV from measured ones on average, and anion vacancies' 0.5 eV."}}, "run_times": {"this_property": ["Our DFT code, r²SCAN single point (8 atoms, 48 k-points): 9 s on 4 vCPUs (AMD EPYC).", "Our DFT code, HSE06 single point with band energies (8 atoms, 54 k-points, bands at 7 k-points): 76 s on 16 vCPUs (AMD EPYC).", "Our DFT code, r²SCAN single point with band energies (8 atoms, 108 k-points, bands at 4 k-points): 10 s on 4 vCPUs (AMD EPYC).", "Our DFT code, r²SCAN DFPT Γ-point phonons, permittivity and Born charges with their ground state (8 atoms, 96 k-points, further k-points of its own for the field's response): 42 s on 16 vCPUs (AMD EPYC).", "pydefect, finite-size charge corrections, 12 runs: 2 to 3 s each on 4 vCPUs, summing to 27 s.", "Its runs, timed or not, include those on the perfect crystal, and the semilocal search for the defect's structures."]}}